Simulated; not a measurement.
{"formula": "C12H10N2", "space_group": "Pc", "property": "band gap", "method": {"name": "HSE06, without phonons or spin–orbit coupling, but for the values that name the coupling", "program": "dft", "known_error": ""}, "notes": ["Coordinates of k are in the reciprocal axes of the conventional cell."], "caution": "The crystal's structure or ground state is in some doubt; see the notes after the results.", "values": {"band_gap_eV": 3.16, "gap_type": "indirect", "valence_top_at": "Γ", "conduction_bottom_at": "zone-boundary point k = (0, 0.5, 0)", "least_direct_gap_eV": 3.28, "least_direct_gap_at": "zone-boundary point k = (0, 0.5, 0)", "band_gap_with_spin_orbit_eV": 3.16}, "structure": {"cell": {"a": 7.307, "b": 5.376, "c": 13.189, "beta": 118.21}, "sites": [["C", "2a", 0, 0.0232, 0], ["C", "2a", 0.0914, -0.0017, 0.9292], ["C", "2a", 0.1724, 0.3822, 0.0777], ["C", "2a", 0.2336, 0.1786, 0.934], ["C", "2a", 0.2727, 0.3758, 0.0112], ["C", "2a", 0.33, 0.1547, 0.8598], ["C", "2a", 0.4803, 0.3062, 0.8642], ["C", "2a", 0.5637, 0.1063, 0.7166], ["C", "2a", 0.5841, 0.2962, 0.794], ["C", "2a", 0.6772, 0.1204, 0.6573], ["C", "2a", 0.7186, 0.4921, 0.8045], ["C", "2a", 0.8047, 0.3261, 0.6746], ["H", "2a", 0.0502, 0.1565, 0.3694], ["H", "2a", 0.2021, 0.5345, 0.1377], ["H", "2a", 0.2718, 0.003, 0.7978], ["H", "2a", 0.3779, 0.5257, 0.0195], ["H", "2a", 0.4634, -0.0521, 0.7043], ["H", "2a", 0.5337, 0.4569, 0.9268], ["H", "2a", 0.6716, -0.0281, 0.6003], ["H", "2a", 0.7381, 0.3572, 0.3638], ["H", "2a", 0.8954, 0.3447, 0.6294], ["H", "2a", 0.8879, 0.1139, 0.4964], ["N", "2a", 0.0373, 0.2095, 0.074], ["N", "2a", 0.8253, 0.4892, 0.2469]], "relaxed_in": "r²SCAN+rVV10", "starting_structure": "a measured one from the Crystallography Open Database"}, "ground_state": {"method": "r²SCAN+rVV10", "program": "dft", "energy_above_hull_meV_per_atom": 220, "band_gap_eV": 2.5, "magnetic_order": "none"}, "notes_on_the_results": {"notes": ["Spin–orbit coupling doesn't change the gap in r²SCAN on this structure, and so is taken not to change HSE06's.", "The remaining notes are on the crystal's structure and ground state.", "The crystal's relaxation moved far from the starting structure.", "Its volume ends 5% smaller and its cell's b ends 6% shorter than in the measured structure from which it began. The calculation leaves out thermal and zero-point expansion."]}, "run_times": {"this_property": ["HSE06 single point with band energies (48 atoms, 30 k-points, bands at 7 k-points): 51 s on 32 vCPUs (Intel Xeon).", "r²SCAN single point, 2 runs (48 atoms): 9 s (24 k-points) and 16 s (105 k-points) on 16 vCPUs (Intel Xeon).", "r²SCAN single point with band energies, 2 runs (48 atoms, 24 k-points): 15 s (bands at 18 k-points) and 30 s (bands at 77 k-points) on 16 vCPUs (Intel Xeon).", "r²SCAN+SOC single point with band energies (48 atoms, 24 k-points, with a search for the band edges over many further k-points): 2.6 min on 16 vCPUs (Intel Xeon).", "Together these used 87 vCPU-minutes.", "Of these, the runs added for a study of the band edges with spin–orbit coupling (methods run: r²SCAN, r²SCAN+SOC) used 60 vCPU-minutes.", "A calculation may also rest on runs that weren't added for it."]}}